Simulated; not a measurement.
{"formula": "TlNpCl5", "space_group": "C2/c", "property": "orbital make-up of the electronic states", "method": {"name": "r²SCAN+U (U = 1 eV on Np), with Löwdin's projections of the states", "program": "dft", "known_error": "We haven't tested it with a U on an f shell, and without a U another choice of orbitals often changes a share by 10 to 60% of itself, and typically moves a centre by 0.1 eV, or by 0.3 for an early metal's d and 0.7 for a metal's p."}, "notes": ["The DFT code projects the states on free atoms' orbitals, made orthogonal by Löwdin's method, and our own script averages over energy, so counts and shares are approximate.", "A shell's centre is the mean energy of the middle 80% of its filled states, over all its element's atoms, and its marks are the means around their 10% and 90% points. Its count includes its share of the bonds, so a formally empty shell has one too.", "Energies are from the valence-band top, and states are counted down to −12 eV, or −17 for Tl 6s, Tl 6p, Np 6d and Cl 3p. A shell may have gaps between its marks, so its centre is a mean and needn't be a level. Weight in a distant band can pull a mark far out, and the centre too.", "The U lowers the filled states of the shell that it acts on and raises the empty ones, so these figures depend on its size.", "In reality the 5f states of Np are much changed by spin–orbit coupling and by correlation, which are left out, so their figures are only a rough guide.", "The shares of the highest filled and the lowest empty state are means over any states that are degenerate with them. Those within 0.3 eV can differ, since a flatter band nearby can outweigh that state.", "The rest of the states lies in shells that aren't named, such as most elements' outer s, or in no orbital, as between the atoms. Most metals' empty p shells aren't projected on, so their neighbours' counts and shares take in part of that weight.", "The d shell of Np is wide enough to take in part of the neighbours' states, so its weight in the filled states can be too high.", "These states are calculated without spin–orbit coupling, which would split Tl 6p.", "The remaining notes are on the crystal's structure and ground state.", "The ground state's moments on neptunium are the spins alone, without the orbital moments that spin–orbit coupling brings. The real moments on neptunium, and their order, may be quite different, or they may vanish.", "With spin–orbit coupling a gap in r²SCAN+U is usually too narrow, so it needn't be nearer the real one than the gap without.", "r²SCAN+U can choose the wrong magnetic order, or give one to a crystal that really has none."], "caution": "The crystal's structure or ground state is in some doubt; see the notes after the results.", "structure": {"cell": {"a": 11.951, "b": 8.262, "c": 10.677, "beta": 113.75}, "sites": [["Tl", "4e", 0, 0.4746, 0.25], ["Np", "4a", 0, 0, 0], ["Cl", "4e", 0, 0.0679, 0.25], ["Cl", "8f", 0.0866, 0.2892, 1.0085], ["Cl", "8f", 0.2148, 0.1171, 0.6198]], "relaxed_in": "r²SCAN+U (U = 1 eV on Np)", "starting_structure": "a calculated one from the Alexandria database"}, "values": {"filled_shells": {"Tl 6s": {"electrons_per_atom": 2.0, "centre_eV": -2.86, "lower_mark_eV": -4.1, "upper_mark_eV": -0.4}, "Tl 6p": {"electrons_per_atom": 0.6, "centre_eV": null, "lower_mark_eV": null, "upper_mark_eV": -1.3}, "Np 6d": {"electrons_per_atom": 2.1, "centre_eV": null, "lower_mark_eV": null, "upper_mark_eV": -1.6}, "Np 5f": {"electrons_per_atom": 3.8, "centre_eV": -1.01, "lower_mark_eV": -2.0, "upper_mark_eV": -0.2}, "Cl 3p": {"electrons_per_atom": 5.3, "centre_eV": -1.75, "lower_mark_eV": -3.1, "upper_mark_eV": -0.7}}, "shares_within_0.3_eV_of_the_valence_band_top_percent": {"Cl 3p": 49, "Np 5f": 43, "Tl 6s": 6, "Tl 6p": 1, "the rest": 1}, "shares_within_0.3_eV_of_the_conduction_band_bottom_percent": {"Np 5f": 84, "Cl 3p": 13, "Tl 6p": 1, "the rest": 2}, "shares_of_the_highest_filled_state_percent": {"Cl 3p": 53, "Np 5f": 38, "Tl 6s": 8, "Tl 6p": 1, "the rest": 1}, "shares_of_the_lowest_empty_state_percent": {"Np 5f": 89, "Cl 3p": 7, "Np 6d": 1, "Tl 6p": 1, "the rest": 2}}, "ground_state": {"method": "r²SCAN+U", "program": "dft", "energy_above_hull_meV_per_atom": 31, "magnetic_order": "antiferromagnetic", "kind_of_order_is_decided_in_this_method": false}, "notes_on_the_results": {"notes": ["Part of Tl 6p lies far down, among the s bands, which pull its lower mark down to −13.8 eV, and can pull its centre too, which comes out at −4.38 eV, so neither is given as a value.", "Part of Np 6d lies far down, among the s bands, which pull its lower mark down to −14.1 eV, and can pull its centre too, which comes out at −4.59 eV, so neither is given as a value.", "The remaining notes are on the crystal's structure and ground state.", "The magnetic order is undecided, since the lowest states are too close to rank with confidence.", "The gap depends on the order: in r²SCAN+U and on the same k-points, another state, with a net moment of 3.0 μB per formula unit, has a gap that is 0.25 eV narrower.", "The electrons with a U may settle in several states, and this is the lowest that a search found in this cell."]}, "run_times": {"this_property": ["r²SCAN+U single point with density of states (14 atoms, 48 k-points, 486-point k-mesh for the density of states, spin-polarised): 3.6 min on 16 vCPUs (Intel Xeon)."]}}